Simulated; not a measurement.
{"film": "amorphous Ga–Zn oxide (Ga:Zn = 1:2)", "defect": "one added F", "method": "Plane-wave PAW DFT in our DFT code, at the one k-point (¼, ¼, ¼) and at the film's own fixed lattice. r²SCAN found the structures, with the middle of a smooth cutoff at 330 eV in the searches and then at 540 eV. HSE06, DD-PBE0 and HISS are single points at those structures, at 510 eV. DD-PBE0 has 1/ε∞ = 0.302 of exact exchange, by the film's calculated ε∞, and HISS is a double range-separated hybrid. An even number of electrons was relaxed without spin, and then tested for a lower magnetic state in r²SCAN, but not in the hybrids. \"HSE06, relaxed\" is no single point, but has each structure converged again in HSE06. At each charge DFT relaxed starting structures about the site. Where a first round of those gave a form of the wanted sort, with an even number of electrons, a learned potential proposed more. The lowest form of that sort was taken, which needn't be the lowest in the cell. Where hops were searched, it then settled, step by step, into any lower minimum that it reaches with its charge kept, either over less than 0.2 eV or, if that minimum is no hop away, by a way no higher than its lowest hop. The film wasn't annealed about it. Only the ion F⁻ was searched, between the film's atoms or in the place of an O that it pushes out. The first starts lay within about 3.5 Å of the chosen O, and were followed wherever they relaxed to. A formation energy has the Fermi level at the same method's conduction edge, counts F from ½F₂ at rest, and has Kumagai and Oba's correction for a charge's images. A site that has no such form, as one that traps nothing, has no value. Two sites that lead to one form count once. Each quantity is over the sites that have it in all the methods shown, if there are at least four, and a method that lacks over a fifth of its sites isn't shown. Any groups are by the metals about the defect's anion, or for a level or a filling about the O that was taken out.", "film's_making": "The film is modelled by 7 cubic, periodic and stoichiometric cells of 156 atoms, with no surface and no hydrogen of their own. A learned potential cooled each from a melt, at 30 K/ps from 1,900 to 700 K, at no pressure. Most compositions were cooled more slowly, but those like this one then tend to crystallise. 1 more of this film's cells was dropped for beginning to crystallise. r²SCAN relaxed the cells to zero pressure, though a cube keeps a shear stress of about 1 GPa, and aged them: it put a vacancy (neutral, and +2) or a proton at each O, or a hydride beside each metal atom, relaxed, undid that and relaxed again, and kept any form that was over 0.04 eV lower with no O–O or metal–metal bond. A wider search can still find lower ones. A sputtered or ALD film isn't made so, and its structure may differ.", "known_errors": {"levels": "At 30 sites of ten such defects in three compositions, r²SCAN's search was repeated with up to twice the starts and other random shakes. Of their 55 forms, 51 kept their energy within 0.05 eV. The other four differed by 0.3 to 0.5 eV (20 to 35% of r²SCAN's mean gap), two each way, so a search can miss a lower form. In cells four times as large, relaxed again in r²SCAN at the lower cutoff and with no new search, 55 formation energies moved by 0.13 eV, and 39 levels by 0.12 (root mean squares; both about 9% of that gap). Those of charged added O, of two holes and of two trapped electrons moved by up to 0.5. At the same structures, 16 r²SCAN levels differed in VASP by 0.04 eV, and 47 formation energies by 0.08 (root mean squares; 3 and 6% of that gap)."}, "lab_check": {"levels": "No energy or level of this defect in an amorphous film was compared with a measurement, so those and their trends with composition are unchecked. In crystals, the enthalpies of making ZnF₂ and GaF₃ from their metals' oxides and F₂, with O₂ given off, were compared with measured ones, at 298 K and with r²SCAN's harmonic modes. HSE06's were 2.5% off (0.05 eV for each F; a root mean square), within our bar of 0.2 eV, r²SCAN's and DD-PBE0's 3%, and HISS's 6%. HSE06's gap of amorphous InGaZnO₄ is 21% under measured ones, and DD-PBE0's and HISS's are 8 to 9% over."}, "density_g/cm³": 5.14, "sites": "14 in 7 cells, each an O that was chosen at random, apart from its cell's others", "of_which_are_in_a_lower_form_of_their_cell,_to_which_the_defect_led,_and_needn't_be_typical": 1, "of_which_had_their_hops_searched,_and_so_could_settle_lower": 14, "mean_gap_eV": {"r²SCAN": 1.55, "HSE06": 2.77, "DD-PBE0": 3.99, "HISS": 3.68, "HSE06, relaxed": 2.8}, "the formation energy at charge −1, in eV": {"sites": 12, "mean": {"r²SCAN": -3.53, "HSE06": -3.58, "DD-PBE0": -4.17, "HISS": -4.21, "HSE06, relaxed": -3.59}, "standard_deviation": {"r²SCAN": 0.26, "HSE06": 0.28, "DD-PBE0": 0.27, "HISS": 0.26, "HSE06, relaxed": 0.28}, "least": {"r²SCAN": -3.96, "HSE06": -4.03, "DD-PBE0": -4.58, "HISS": -4.57, "HSE06, relaxed": -4.03}, "most": {"r²SCAN": -3.08, "HSE06": -3.07, "DD-PBE0": -3.66, "HISS": -3.67, "HSE06, relaxed": -3.08}, "HSE06's_mean_by_the_metals": {"GaZn2": "-3.32 at 4 sites", "Zn3": "-3.73 at 7 sites"}}}